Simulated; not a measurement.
{"formula": "FrCoF6", "space_group": "P-1", "property": "Bader charges", "method": {"name": "r²SCAN+U (U = 2.3 eV on Co), with Bader's analysis of the density", "program": "our DFT code", "known_error": "In our tests on over 100 crystals, our DFT code's and VASP's mean charges of an element differed by 0.01 e in the median, and by about 0.3 e at most, in perchlorates, where our DFT code's match a calculation with all the electrons."}, "notes": ["A Bader charge is not an oxidation state: in a salt it's usually smaller, and in an alloy it also counts how the atoms share the space.", "Our own script averages the atoms' charges, and gives any maximum of the density on a bond between two like atoms of a non-metal or metalloid to those atoms.", "The values leave out spin–orbit coupling.", "The remaining notes are on the crystal's structure and ground state.", "Nearly all the compounds of Fr from which the hull is built are copies of like elements' compounds, so a missing competing phase is likelier than usual.", "In our tests on five chlorides and bromides, the gap in r²SCAN with a U was up to 1.5 eV too narrow. We have tested no fluoride, whose gap may be several eV too narrow.", "r²SCAN+U can choose the wrong magnetic order, or give one to a crystal that really has none.", "With a U, an order of the d orbitals can distort a crystal far more than it really does."], "caution": "The crystal's structure or ground state is in some doubt; see the notes after the results.", "values": {"mean_charges_e": {"Fr": 1.0, "Co": 2.14, "F": -0.52}, "mean_basin_volumes_Å3": {"Fr": 39.2, "Co": 5.7, "F": 15.1}}, "structure": {"cell": {"a": 5.024, "b": 5.115, "c": 5.428, "alpha": 92.53, "beta": 94.62, "gamma": 100.78}, "sites": [["Fr", "1a", 0, 0, 0], ["Co", "1h", 0.5, 0.5, 0.5], ["F", "2i", 0.1821, 0.305, 0.5356], ["F", "2i", 0.3667, 0.6085, 0.22], ["F", "2i", 0.41, 0.7654, 0.6652]], "relaxed_in": "r²SCAN+U (U = 2.3 eV on Co)", "starting_structure": "a guess, made by putting other elements into another crystal's structure, with its cell estimated from like compounds, by learned potentials and a fit to DFT's volumes"}, "ground_state": {"method": "r²SCAN+U", "program": "our DFT code", "energy_above_hull_meV_per_atom": 0, "magnetic_order": "antiferromagnetic", "kind_of_order_is_decided_in_this_method": false}, "notes_on_the_results": {"notes": ["The remaining notes are on the crystal's structure and ground state.", "The crystal's relaxation began in space group R-3m with 8 atoms in the primitive cell, and didn't keep that symmetry.", "The magnetic order is undecided, since the lowest states are too close to rank with confidence."]}, "run_times": {"this_property": ["Our DFT code, r²SCAN+U single point with Bader charges (16 atoms, 160 k-points, spin-polarised): 99 s on 16 vCPUs (AMD EPYC)."]}}